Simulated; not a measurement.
{"formula": "Y12Co6Zn", "space_group": "Im-3", "property": "magnetic moments under pressure", "method": {"name": "r²SCAN, from cells of slightly less and more volume with the shape and atoms relaxed, at 0 K", "program": "dft", "known_error": "In our tests of r²SCAN on three strongly magnetic metals, the net moment's fall with pressure was within 12% of the measured one in two of them, but three times too small in YFe₂, and in 29 crystals whose d ln m/d ln V was 1 or more, another meta-GGA found no magnetic order in half, and typically differed by a factor of two in the rest."}, "notes": ["The remaining notes are on the crystal's structure and ground state.", "r²SCAN puts the magnetic metals Cr, Fe and Co too low in energy beside many of their compounds, so one that has been made can seem unstable, most of all where that element is among its competing phases.", "r²SCAN can give a metal moments that are too large, or that the real one lacks, and can choose the wrong order."], "structure": {"cell": {"a": 9.694}, "sites": [["Y", "24g", 0, 0.1906, 0.3006], ["Co", "12e", 0.1119, 0, 0.5], ["Zn", "2a", 0, 0, 0]], "relaxed_in": "r²SCAN", "starting_structure": "a calculated one from the Alexandria database"}, "values": {"log_moment_slope_with_log_volume": 3.68, "hydrostatic_bulk_modulus_GPa": 47.8}, "ground_state": {"method": "r²SCAN", "program": "dft", "energy_above_hull_meV_per_atom": 40, "magnetic_order": "ferrimagnetic"}, "notes_on_the_results": {"notes": ["With 2% less and more volume (steps of 0.02 in ln V), and the shape and atoms relaxed, in the same magnetic order, the pressure changes by +0.99 and −0.92 GPa, which is a bulk modulus of 47.8 GPa.", "The integral of the spin density's size, which is 0.61 μB per atom, changes by −7.66% when squeezed and by +7.04% when stretched, so d ln m/d ln V is 3.68. The net moment changes by +0.073 and −0.062 μB per formula unit."]}, "run_times": {"this_property": ["r²SCAN relaxation in a fixed cell, 3 runs (19 atoms, 6×6×6 k-mesh, spin-polarised): from 25 s (2 steps) to 49 s (3 steps) on 16 vCPUs, summing to 1.7 min."]}}